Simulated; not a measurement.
{"formula": "SrNi2TeO6", "space_group": "R3", "property": "a calculation that gave no result", "of": {"calculation": "magnetocrystalline anisotropy", "settings": {"functional": "r2SCAN", "self-consistent": false}}, "method": {"name": "magnetocrystalline anisotropy, for the crystal as relaxed in r²SCAN+U (U = 2.4 eV on Ni)", "program": "dft"}, "notes": ["The remaining notes are on the crystal's structure and ground state.", "In our tests on oxides of divalent Mn or Ni, the gap in r²SCAN with a U was mostly too narrow, by up to 1.8 eV.", "r²SCAN+U can choose the wrong magnetic order, or give one to a crystal that really has none."], "structure": {"cell": {"a": 5.451, "c": 13.595}, "sites": [["Sr", "3a", 0, 0, 0], ["Ni", "3a", 0, 0, 0.2462], ["Ni", "3a", 0, 0, 0.5446], ["Te", "3a", 0, 0, 0.749], ["O", "9b", 0.0182, 0.6286, 0.4918], ["O", "9b", 0.1165, 0.3644, 0.3212]], "relaxed_in": "r²SCAN+U (U = 2.4 eV on Ni)", "starting_structure": "a calculated one from the Open Quantum Materials Database"}, "ground_state": {"method": "r²SCAN+U", "program": "dft", "energy_above_hull_meV_per_atom": 107, "magnetic_order": "antiferromagnetic"}, "notes_on_the_results": {"notes": ["The anisotropy is not settled, since the spins' response to spin–orbit coupling comes out unstable. An unstable response may be the method's fault, or the calculated collinear order may be no minimum.", "The remaining notes are on the crystal's structure and ground state.", "The crystal lies 107 meV per atom above another structure of this formula, one from our own calculations in space group C2/m."]}, "run_times": {"this_calculation": ["r²SCAN single point with force-theorem magnetic anisotropy, stopped by an error, 3 runs (20 atoms, 48 k-points, spin-polarised): 1.8 to 2.6 min each on 16 vCPUs (Intel Xeon), summing to 6.5 min."]}}